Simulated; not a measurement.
{"formula": "SrPt2SnBi", "space_group": "P2_1/m", "property": "orbital make-up of the electronic states", "method": {"name": "r²SCAN+rVV10, with Löwdin's projections of the states", "program": "our DFT code", "known_error": "In our tests on 61 crystals, our DFT code and VASP agreed within 0.05 eV on a centre and 1 point on a share nine times in ten, but another choice of orbitals often changes a share by 10 to 60% of itself, and typically moves a centre by 0.1 eV, or by 0.3 for an early metal's d and 0.7 for a metal's p."}, "notes": ["Our DFT code projects the states on free atoms' orbitals, made orthogonal by Löwdin's method, and our own script averages over energy, so counts and shares are approximate.", "A shell's centre is the mean energy of the middle 80% of its filled states, over all its element's atoms, and its marks are the means around their 10% and 90% points. Its count includes its share of the bonds, so a formally empty shell has one too.", "Energies are from the Fermi level, and states are counted down to −12 eV, or −17 for Sn 5s, Sn 5p, Bi 6s and Bi 6p. A shell may have gaps between its marks, so its centre is a mean and needn't be a level. Weight in a distant band can pull a mark far out, and the centre too.", "Densities of states are of both spins, and are converged to about 5%, except beside narrow peaks and in dips. Those at the Fermi level are averaged over about 0.1 eV, so beside a steep edge they take in its tail.", "The rest of the states lies in shells that aren't named, such as most elements' outer s, or in no orbital, as between the atoms. Most metals' empty p shells aren't projected on, so their neighbours' counts and shares take in part of that weight.", "The empty d shell of Sr is projected on for the shares, and not for the counts.", "The d shell of Sr is wide enough to take in part of the neighbours' states, so its weight at the Fermi level can be too high.", "These states are calculated without spin–orbit coupling, which would split Bi 6p, Pt 5d and Sn 5p."], "values": {"filled_shells": {"Pt 5d": {"electrons_per_atom": 9.2, "centre_eV": -3.32, "lower_mark_eV": -4.9, "upper_mark_eV": -1.8}, "Sn 5s": {"electrons_per_atom": 1.5, "centre_eV": -7.93, "lower_mark_eV": -9.6, "upper_mark_eV": -2.3}, "Sn 5p": {"electrons_per_atom": 2.9, "centre_eV": -3.48, "lower_mark_eV": -5.8, "upper_mark_eV": -0.7}, "Bi 6s": {"electrons_per_atom": 1.8, "centre_eV": -11.24, "lower_mark_eV": -12.9, "upper_mark_eV": -4.5}, "Bi 6p": {"electrons_per_atom": 3.4, "centre_eV": -3.5, "lower_mark_eV": -6.4, "upper_mark_eV": -0.6}}, "states_at_the_fermi_level_per_eV_per_atom": 0.45, "mean_states_per_eV_per_atom_in_ranges_from_the_fermi_level": {"−1.5 to 0 eV": 0.46, "−0.3 to 0 eV": 0.38, "0 to 0.3 eV": 0.44, "0 to 1.5 eV": 0.39}, "shares_at_the_fermi_level_percent": {"Pt 5d": 27, "Sn 5p": 23, "Bi 6p": 20, "Sr 4d": 14, "Bi 6s": 3, "Sn 5s": 2, "the rest": 11}, "states_at_the_fermi_level_per_eV_per_atom_of_its_element": {"Sr 4d": 0.31, "Pt 5d": 0.3, "Sn 5s": 0.056, "Sn 5p": 0.52, "Bi 6s": 0.061, "Bi 6p": 0.46}}, "structure": {"cell": {"a": 4.945, "b": 4.697, "c": 10.383, "beta": 93.79}, "sites": [["Sr", "2e", 0.238, 0.25, 0.2412], ["Pt", "2e", 0.2735, 0.25, 0.6434], ["Pt", "2e", 0.8259, 0.25, 0.0008], ["Sn", "2e", 0.3115, 0.25, 0.8957], ["Bi", "2e", 0.7541, 0.25, 0.5044]], "relaxed_in": "r²SCAN+rVV10", "starting_structure": "a calculated one from the Open Quantum Materials Database"}, "ground_state": {"method": "r²SCAN+rVV10", "program": "our DFT code", "energy_above_hull_meV_per_atom": 18, "magnetic_order": "none"}, "notes_on_the_results": {"notes": ["Within 1.5 eV of the Fermi level the density of states, per eV and atom and averaged over about 0.1 eV, is highest (0.61) at the lower end of that range. Within 1.5 eV of the Fermi level it is lowest (0.32) at +1.30 eV."]}, "run_times": {"this_property": ["Our DFT code, r²SCAN+rVV10 single point with density of states, 2 runs (10 atoms, 224 k-points, 1,274-point k-mesh for the density of states): 52 to 60 s each on 16 vCPUs.", "Of these, the runs added for the analysis of the shells (methods run: r²SCAN+rVV10) used 14 vCPU-minutes.", "Of these, the runs added for the analysis of the Fermi level (methods run: r²SCAN+rVV10) used 16 vCPU-minutes.", "A calculation may also rest on runs that weren't added for it."]}}